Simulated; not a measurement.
{"formula": "La2Cu2O2TeSe", "space_group": "P4mm", "property": "Seebeck coefficient against doping and temperature", "of": {"carriers": "holes"}, "method": {"name": "Boltzmann equation at a constant relaxation time, on HSE06's bands with spin–orbit coupling", "program": "The DFT code and BoltzTraP2 26.3.1", "known_error": "In our only tests with gaps over 1 eV in r²SCAN, on three oxides and TiCoSb, whose gaps reach 2.2 eV, it fell short of all 14 measured coefficients, typically by a third. Our tests had bands that were fitted to HSE06's levels at fewer k-points. Our checks add no k-points between the lines that a note describes, so a value can occasionally be off by several times what they show, above all where many bands cross near an edge, as in a supercell."}, "notes": ["Each mass is that of one parabolic band with as many holes and the same conductivity or Seebeck coefficient.", "The values without an axis are for grains of all orientations side by side.", "While one sign of carrier conducts, the coefficient depends on how the relaxation time changes with energy, and not on its length. The second set of values has scattering in proportion to the density of states, which in doped crystals missed measurements by more, nearly always falling short, and sometimes had the wrong sign.", "Doping only moves the Fermi level in the static crystal's bands, which is crude at 10²¹ per cm³. Phonon drag and polarons are left out, and whether the crystal can be so doped or so heated isn't calculated.", "The remaining notes are on the crystal's structure and ground state.", "r²SCAN binds monovalent Cu in oxides too weakly against divalent Cu and the metal, by about 0.1 eV for each Cu atom in our test against measurement. So it makes Cu₂O unstable against CuO and Cu, though the real one is stable.", "r²SCAN puts Cu's and Ag's filled d levels too high, so such a compound's gap is typically 0.6 to 1.1 eV too narrow, and can close.", "With spin–orbit coupling a gap in r²SCAN is usually too narrow, so it needn't be nearer the real one than the gap without."], "values": {"net_doping_per_cm3": [1e+18, 1e+19, 1e+20, 1e+21], "seebeck_coefficient_microvolt_per_K": {"300 K": [440, 250, 105, 42], "600 K": [558, 363, 187, 80], "900 K": [634, 437, 251, 113]}, "seebeck_coefficient_with_scattering_by_density_of_states_microvolt_per_K": {"300 K": [371, 181, 44, 12], "600 K": [473, 278, 107, 28], "900 K": [541, 344, 161, 49]}, "seebeck_coefficient_by_axis_microvolt_per_K": {"a": {"300 K": [442, 252, 107, 42], "600 K": [561, 365, 189, 81], "900 K": [636, 439, 253, 115]}, "c": {"300 K": [419, 227, 71, 30], "600 K": [519, 324, 149, 46], "900 K": [587, 390, 205, 65]}}, "conductivity_over_relaxation_time_1e18_per_ohm_m_s": {"300 K": [0.05, 0.49, 4.0, 27], "600 K": [0.04, 0.39, 3.5, 26], "900 K": [0.034, 0.34, 3.2, 26]}, "conductivity_over_relaxation_time_by_axis_1e18_per_ohm_m_s": {"a": {"300 K": [0.07, 0.68, 5.7, 38], "600 K": [0.056, 0.56, 5.1, 38], "900 K": [0.048, 0.48, 4.6, 37]}, "c": {"300 K": [0.011, 0.1, 0.65, 2.7], "600 K": [0.0067, 0.065, 0.51, 2.4], "900 K": [0.0046, 0.046, 0.4, 2.1]}}, "undoped_seebeck_coefficient_microvolt_per_K": {"900 K": null}, "undoped_seebeck_coefficient_with_scattering_by_density_of_states_microvolt_per_K": {"900 K": null}, "undoped_seebeck_coefficient_by_axis_microvolt_per_K": {"a": {"900 K": null}, "c": {"900 K": null}}, "undoped_conductivity_over_relaxation_time_1e18_per_ohm_m_s": {"900 K": null}, "undoped_conductivity_over_relaxation_time_by_axis_1e18_per_ohm_m_s": {"a": {"900 K": null}, "c": {"900 K": null}}, "undoped_carriers_of_each_sign_per_cm3": {"900 K": 92000000000000.0}, "fermi_level_below_the_valence_band_top_eV": {"300 K": [-0.07, 0.0, 0.1, 0.32], "600 K": [-0.2, -0.08, 0.06, 0.31], "900 K": [-0.36, -0.18, 0.01, 0.29]}, "conductivity_mass_in_electron_masses": {"300 K": [0.56, 0.58, 0.7, 1.1], "600 K": [0.71, 0.72, 0.79, 1.1], "900 K": [0.84, 0.84, 0.89, 1.1]}, "seebeck_mass_in_electron_masses": {"300 K": [0.66, 0.68, 0.82, 1.4], "600 K": [0.83, 0.84, 0.92, 1.4], "900 K": [0.99, 1.0, 1.1, 1.4]}, "highest_power_factor_over_relaxation_time_1e10_W_per_m_K2_s": {"300 K": 4.7, "600 K": 17, "900 K": 33}, "doping_at_that_power_factor_per_cm3": {"300 K": 1e+21, "600 K": 1e+21, "900 K": 1e+21}, "seebeck_coefficient_at_that_power_factor_microvolt_per_K": {"300 K": 42, "600 K": 80, "900 K": 113}, "with_a_coefficient_of_at_least_100_microvolt_per_K": {"highest_power_factor_over_relaxation_time_1e10_W_per_m_K2_s": {"300 K": 4.4, "600 K": 16}, "doping_at_that_power_factor_per_cm3": {"300 K": 9e+19, "600 K": 5e+20}, "seebeck_coefficient_at_that_power_factor_microvolt_per_K": {"300 K": 112, "600 K": 100}}, "gap_of_these_bands_eV": 2.17}, "structure": {"cell": {"a": 4.117, "c": 9.111}, "sites": [["La", "1a", 0, 0, 0], ["La", "1b", 0.5, 0.5, 0.2658], ["Cu", "2c", 0.5, 0, 0.6597], ["O", "2c", 0.5, 0, 0.134], ["Te", "1a", 0, 0, 0.4768], ["Se", "1b", 0.5, 0.5, 0.8172]], "relaxed_in": "r²SCAN", "starting_structure": "a calculated one from the Open Quantum Materials Database"}, "ground_state": {"method": "r²SCAN", "program": "dft", "energy_above_hull_meV_per_atom": 9, "magnetic_order": "none"}, "notes_on_the_results": {"notes": ["HSE06's levels were calculated at every k-point. A rough fit to them, from r²SCAN's bands, served only to choose the first of those k-points.", "The bands have a gap of 2.17 eV, against a gap of 1.49 eV in r²SCAN with spin–orbit coupling. HSE06 places f bands only roughly, so these results would be unreliable if the narrow f bands of La lay near a band edge, which this calculation doesn't tell.", "Within 0.3 eV of their top, the valence bands have maxima at Γ (one valley) and at Γ (one valley, 0.28 eV lower).", "The sums count the calculated bands' states within 1.2 eV of the band edges, with BoltzTraP2's limit on the Fermi function's argument (fd._FD_XMAX) set to 60. For the second set, our script finds the mean squared velocity at each energy in bins of 0.005 meV, on up to eight randomly shifted k-meshes.", "BoltzTraP2 interpolated the bands from 594 k-points that symmetry leaves distinct, and misses further points near the edges by about 1 meV. The crystal's lattice planes lie up to 9.1 Å apart, so each k-point near a band edge was put on a line of 16 across the zone, at right angles to those planes. As a check, the sums were repeated with lines of half as many, and with a Fourier series that is smoother from one line to the next, each time with other random shifts. That changes the given tables of Seebeck coefficients and conductivities by 1% or less, with a coefficient's size taken as at least 86 μV/K and at most 500. Any that it changes by over 5%, or doesn't give, is null, as is an axis's coefficient wherever its conductivity is. So is any mass or power factor that rests on one, or itself changes by over 10%, or whose best doping isn't settled.", "The undoped values hang on the gap, and the coefficient above all on the assumption that electrons and holes have the same relaxation time. At 900 K they hold only for a perfect crystal, since a real one's defects can outnumber so few carriers. At 300 and 600 K so few carriers cross the gap that they aren't given.", "The highest power factor is sought among the dopings of 10¹⁷ to 10²¹ per cm³ that give the coefficient the carriers' own sign, and leave the Fermi level within 0.5 eV of the gap. At 300, 600 and 900 K it is still rising at one of those limits. At 300 and 600 K its coefficient is under 100 μV/K in size, so the carriers' own conduction of heat would leave a poor thermoelectric."]}, "run_times": {"this_property": ["r²SCAN+SOC single point with band energies, 4 runs (8 atoms, 64 k-points): from 14 s (bands at 32 k-points) to 40 s (bands at 39 k-points) on 16 vCPUs, summing to 85 s.", "r²SCAN+SOC single point with band energies, 2 runs (8 atoms, 64 k-points): 49 s (bands at 19 k-points) and 98 s (bands at 10 k-points) on 4 vCPUs (Intel Xeon).", "Gaussian-process model of a hybrid's correction to the bands, 5 runs: 1 to 3 s each on 4 vCPUs (AMD EPYC), summing to 9 s.", "HSE06+SOC single point with band energies, 4 runs (8 atoms, 32 k-points, light settings): from 55 s (bands at 12 k-points) to 4.0 min (bands at 18 k-points) on 16 vCPUs, summing to 11 min.", "HSE06+SOC single point with band energies, 5 runs (8 atoms, 32 k-points, light settings): from 22 min (bands at 93 k-points) to 32 min (bands at 145 k-points) on 16 vCPUs (Intel Xeon), summing to 2.1 h.", "BoltzTraP2, band interpolation and Boltzmann transport, 3 runs (8 atoms, 14 bands): from 25 s (319 irreducible k-points) to 35 s (594 irreducible k-points) on 4 vCPUs (AMD EPYC), summing to 88 s.", "BoltzTraP2, band interpolation and search for valleys (8 atoms, 14 bands, 147 irreducible k-points): 6 s on 4 vCPUs (AMD EPYC).", "Together these used 38 vCPU-hours."]}}